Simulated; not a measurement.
{"formula": "YSc2SnN", "space_group": "P4/mmm", "property": "relaxed structure and formation energy", "method": {"name": "r²SCAN", "program": "dft", "known_error": "On compounds other than oxides and halides in our tests, it missed measured formation enthalpies by 0.06 eV per atom and volumes by 1.6% on average. Its competing phases and elements may have used any of our builds. Put on one zero, their energies agreed within 0.13 meV per atom in nine of ten, but about one magnetic run in fifty ended in another state."}, "notes": ["A learned potential took the relaxation's first steps, and DFT finished it. No distortion of lower symmetry was looked for, except any that an order of spins or orbitals brings, so the crystal may be unstable against one.", "The values with spin–orbit coupling rest on a further run, with no atom moved. All the others leave it out.", "The hull is built from a list of measured and predicted phases of these elements, in the same method. Most of those were relaxed by a learned potential and then loosely by DFT, which in a few left the potential's cell as it was.", "In our tests the cohesive energies of 22 transition metals missed by 0.4 eV per atom on average, and a compound carries its elements' errors in proportion.", "The states at the Fermi level are averaged over about 0.1 eV.", "Our list of phases has no other structure of this formula, so none was compared."], "caution": "Some of these results are doubtful; see the notes after them.", "values": {"formation_energy_eV_per_atom": -1.233, "energy_above_hull_meV_per_atom": 99, "cohesive_energy_eV_per_atom": 5.28, "band_gap_eV": 0.0, "states_at_fermi_level_per_eV_per_atom": 0.68, "unenhanced_sommerfeld_coefficient_mJ_per_K2_per_mol_of_atoms": 1.61, "density_g_per_cm3": 5.41, "volume_Å3_per_atom": 19.13, "magnetic_order": "none", "list_of_orders": [{"order": "parallel spins", "energy_meV_per_magnetic_atom": -2.3}, {"order": "no moments", "energy_meV_per_magnetic_atom": 0}], "formation_energy_with_spin_orbit_eV_per_atom": -1.233, "band_gap_with_spin_orbit_eV": 0.0, "states_at_fermi_level_with_spin_orbit_per_eV_per_atom": 0.68, "dimensions_of_bonding": 3, "is_polar": false, "nearest_neighbours_Å": {"Sc–N": 2.24, "Y–N": 2.38, "Y–Sn": 3.17}, "neighbours": {"Y": "2 N at 2.38 Å (180° apart), 4 Sn at 3.17 Å and 8 Sc at 3.27 Å", "Sc": "2 N at 2.24 Å (180° apart), 4 Sc at 3.17 Å, 4 Y at 3.27 Å and 4 Sn at 3.27 Å", "Sn": "4 Y at 3.17 Å and 8 Sc at 3.27 Å [cuboctahedron]", "N": "4 Sc at 2.24 Å and 2 Y at 2.38 Å [NSc₄Y₂ octahedron]"}, "lowest_mixture_of_other_formulas": [{"formula": "YScSn", "space_group": "I4/mmm", "share_of_atoms": 0.4, "formation_energy_eV_per_atom": -0.762, "structure_is_by_analogy": true}, {"formula": "Sc6N5", "space_group": "C2/m", "share_of_atoms": 0.367, "formation_energy_eV_per_atom": -2.002, "structure_is_from": "Alexandria"}, {"formula": "Y2Sc2Sn2N", "space_group": "I4/mmm", "share_of_atoms": 0.233, "formation_energy_eV_per_atom": -1.256, "structure_is_from": "Alexandria"}], "energy_above_that_mixture_meV_per_atom": 99}, "structure": {"cell": {"a": 4.486, "c": 4.753}, "sites": [["Y", "1a", 0, 0, 0], ["Sc", "2e", 0, 0.5, 0.5], ["Sn", "1c", 0.5, 0.5, 0], ["N", "1b", 0, 0, 0.5]], "relaxed_in": "r²SCAN", "before_relaxation": {"source": "a calculated one from the Alexandria database", "space_group": "P4/mmm", "cell": {"a": 4.5, "c": 4.778}, "sites": [["Y", "1a", 0, 0, 0], ["Sc", "2e", 0, 0.5, 0.5], ["Sn", "1c", 0.5, 0.5, 0], ["N", "1b", 0, 0, 0.5]]}}, "notes_on_the_results": {"notes": ["The formation energy is relative to hcp Y (ferromagnetic in r²SCAN, unlike the real metal; the moments lower that metal by about 40 meV per Y atom), hcp Sc (ferromagnetic in r²SCAN, unlike the real metal; the moments lower that metal by about 40 meV per Sc atom), grey Sn and N₂ molecules.", "This is the lowest state found from eight collinear starts. The list's distances and energies, per Sc, are from rougher runs with fewer k-points, on the structure relaxed from parallel spins. With the two compared states relaxed and with the full k-points, the lowest of them loses its moments."]}, "run_times": {"relaxation_and_ground_state": ["The learned potential PET-MAD, first guess at the structure, which DFT may not use (5 atoms): 10 s on 4 vCPUs (AMD EPYC).", "r²SCAN single point, 15 runs: from 5 s (5 atoms, 320 k-points, light settings) to 30 s (10 atoms, 160 k-points, spin-polarised, light settings) on 4 vCPUs (AMD EPYC), summing to 4.0 min.", "r²SCAN relaxation (5 atoms, 392 k-points, 4 steps): 11 s on 4 vCPUs (AMD EPYC).", "r²SCAN single point with band energies (5 atoms, 432 k-points, bands at 228 k-points): 12 s on 4 vCPUs (AMD EPYC).", "r²SCAN single point with density of states (5 atoms, 216 k-points, 1,728-point k-mesh for the density of states): 10 s on 4 vCPUs (AMD EPYC).", "r²SCAN+SOC single point with density of states (5 atoms, 216 k-points, 1,728-point k-mesh for the density of states): 19 s on 16 vCPUs (AMD EPYC).", "Together these used 24 vCPU-minutes."]}}